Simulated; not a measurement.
{"formula": "Fe13Ti7O30", "space_group": "P1", "property": "effective masses", "method": {"name": "r²SCAN+U without spin–orbit coupling or phonons, as the bare bands' conductivity masses, averaged over each edge's carriers at 300 K", "program": "The DFT code and BoltzTraP2 26.3.1"}, "notes": ["A carrier's mass is the harmonic mean over directions.", "The distance to the next band is the least at one k-point, among the states within 0.1 eV of the edge.", "A density-of-states mass is that of one band with both spins which would hold as many carriers.", "The moments are held in their order, which a real crystal may have lost at 300 K. Another order, even of nearly the same energy, can halve or double a heavy mass.", "Values are capped at 50 mₑ. A heavier mass is only rough, and the interpolation's noise can make it far too light.", "These masses can depend strongly on the U, and with the same U two codes differed by a quarter in one of our tests. Real carriers in such a crystal may hop as small polarons, which are left out.", "Coordinates of k are in the reciprocal axes of the conventional cell.", "The remaining notes are on the crystal's structure and ground state.", "In our tests on oxides, the gap in r²SCAN with a U missed measured ones by 0.5 eV on average, and was about as often too wide as too narrow.", "r²SCAN+U can choose the wrong magnetic order, or give one to a crystal that really has none."], "caution": "Some of these results are doubtful; see the notes after them.", "structure": {"cell": {"a": 5.089, "b": 5.484, "c": 21.198, "alpha": 93.97, "beta": 90.04, "gamma": 117.63}, "sites": [["Fe", "1a", 0, 0, 0], ["Fe", "1a", -0.0089, 0.9932, 0.1416], ["Fe", "1a", 0.0829, 0.1921, 0.4433], ["Fe", "1a", 0.0914, 0.1955, 0.3012], ["Fe", "1a", 0.2009, 0.4022, 0.7423], ["Fe", "1a", 0.2886, 0.5914, 0.0452], ["Fe", "1a", 0.3927, 0.7841, 0.3449], ["Fe", "1a", 0.5018, -0.0102, 0.6453], ["Fe", "1a", 0.5844, 0.1955, 0.9434], ["Fe", "1a", 0.7029, 0.3918, 0.2438], ["Fe", "1a", 0.7961, 0.591, 0.5459], ["Fe", "1a", 0.8987, 0.7979, 0.8411], ["Fe", "1a", 0.8966, 0.8076, 0.6983], ["Ti", "1a", 0.1991, 0.4039, 0.5994], ["Ti", "1a", 0.2995, 0.6113, 0.906], ["Ti", "1a", 0.4031, 0.8093, 0.2065], ["Ti", "1a", 0.5027, 0.0007, 0.5011], ["Ti", "1a", 0.6065, 0.2109, 0.8026], ["Ti", "1a", 0.6957, 0.4068, 0.102], ["Ti", "1a", 0.7944, 0.6049, 0.4014], ["O", "1a", -0.0063, 0.6519, 0.1794], ["O", "1a", 0.0228, 0.7517, 0.0613], ["O", "1a", 0.0325, 0.3605, 0.9576], ["O", "1a", 0.0513, 0.5001, 0.8237], ["O", "1a", 0.1472, 0.8908, 0.916], ["O", "1a", 0.16, 0.6397, 0.6837], ["O", "1a", 0.1933, 0.0484, 0.7837], ["O", "1a", 0.2096, 0.1688, 0.6619], ["O", "1a", 0.2506, 0.7553, 0.5588], ["O", "1a", 0.2573, 0.8873, 0.4265], ["O", "1a", 0.3112, 0.2709, 0.5282], ["O", "1a", 0.3669, 0.013, 0.281], ["O", "1a", 0.3954, 0.4428, 0.382], ["O", "1a", 0.4201, 0.5573, 0.2576], ["O", "1a", 0.4232, 0.161, 0.1566], ["O", "1a", 0.4603, 0.3131, 0.0293], ["O", "1a", 0.541, 0.6972, 0.124], ["O", "1a", 0.5408, 0.8167, 0.9805], ["O", "1a", 0.5531, 0.4554, 0.8786], ["O", "1a", 0.6309, 0.5631, 0.7602], ["O", "1a", 0.6323, 0.9647, 0.8565], ["O", "1a", 0.6419, 0.6734, 0.6253], ["O", "1a", 0.7323, 0.8322, 0.4822], ["O", "1a", 0.7493, 0.1104, 0.7307], ["O", "1a", 0.7968, 0.3639, 0.462], ["O", "1a", 0.7859, 0.225, 0.5826], ["O", "1a", 0.8199, 0.9497, 0.3632], ["O", "1a", 0.8357, 0.0873, 0.2165], ["O", "1a", 0.9456, 0.2443, 0.084], ["O", "1a", 0.9446, 0.5089, 0.3302]], "relaxed_in": "r²SCAN+U (U = 2.5 eV on Fe and 1.4 eV on Ti)", "starting_structure": "a calculated one from the Materials Project"}, "values": {"electron_mass_mₑ": 8.9, "electron_masses_by_direction_mₑ": {"at 2° from [110]": 4.1, "at 7° from [1−10]": 11, "normal to the ab plane": "over 50"}, "electron_density_of_states_mass_mₑ": 4.4, "effective_density_of_conduction_states_at_300_K_per_cm3": 2.3e+20, "conduction_bottom_at": "zone-boundary point k = (0, 0, 0.5)", "distance_to_the_next_conduction_band_of_its_spin_eV": 0.07, "distance_to_the_conduction_bottom_of_the_other_spin_eV": 0.19, "hole_mass_mₑ": 44, "hole_masses_by_direction_mₑ": {"at 4° from b": 19, "at 4° from the normal to the bc plane": "over 50", "normal to the ab plane": "over 50"}, "hole_density_of_states_mass_mₑ": 13, "effective_density_of_valence_states_at_300_K_per_cm3": 1.1e+21, "valence_top_at": "near k = (0.23, −0.39, 0.16)", "distance_to_the_next_valence_band_of_its_spin_eV": 0.03, "distance_to_the_valence_top_of_the_other_spin_eV": 0.02}, "ground_state": {"method": "r²SCAN+U", "program": "dft", "energy_above_hull_meV_per_atom": 28, "magnetic_order": "ferrimagnetic"}, "notes_on_the_results": {"notes": ["The conduction band comes within 0.02 eV of its bottom at the zone-boundary point k = (0.5, −0.5, 0.5) too.", "Electrons, whose edge lies at the zone-boundary point k = (0, 0, 0.5): 4.09 mₑ at 2° from [110], 10.6 at 7° from [1−10] and over 50000 normal to the ab plane, with a harmonic mean of 8.86. Their band comes within 0.02 eV of that edge at the zone-boundary point k = (0.5, −0.5, 0.5), where the gap counts as direct. Their density-of-states mass, that of one band with both spins which would hold as many carriers as all their valleys do, is 4.43 mₑ. At the edge's own wavevector, the next band of its spin lies 0.21 eV higher. Among the states within 0.1 eV of the edge, that vertical distance falls to about 0.07 eV. The other spin's edge lies about 0.19 eV higher.", "The valence band comes within 0.02 eV of its top at the zone-boundary point k = (0.5, −0.5, 0.5) too.", "Holes, whose edge lies at a point near k = (0.23, −0.39, 0.16): 18.7 mₑ at 4° from b, 71 at 4° from the normal to the bc plane and over 100000 normal to the ab plane, with a harmonic mean of 44.4. Their band comes within 0.02 eV of that edge at the zone-boundary point k = (0.5, −0.5, 0.5), where the gap counts as direct. Their density-of-states mass, that of one band with both spins which would hold as many carriers as all their valleys do, is 12.7 mₑ. At the edge's own wavevector, the next band of its spin lies 0.12 eV lower. Among the states within 0.1 eV of the edge, that vertical distance falls to about 0.03 eV. The other spin's edge lies about 0.02 eV lower.", "HSE06 puts the conduction bottom at zone-boundary point k = (0.5, −0.5, 0), so the electrons' masses may differ from these.", "HSE06 puts the valence top at zone-boundary point k = (0, 0.5, 0), so the holes' masses may differ from these."], "on_the_method": {"known_error": "We have no test on magnets or on bands as narrow as its electrons' and holes', whose masses depend strongly on the functional and the U, and whose real carriers often hop as small polarons."}}, "run_times": {"this_property": ["r²SCAN+U single point with band energies, 7 runs (50 atoms, 84 k-points, spin-polarised): from 4.2 min (bands at 1 k-point) to 13 min (bands at 160 k-points) on 16 vCPUs (Intel Xeon), summing to 60 min.", "BoltzTraP2, band interpolation and Boltzmann transport (50 atoms, 21 bands, 207 irreducible k-points): 7 s on 4 vCPUs (AMD EPYC).", "Together these used 16 vCPU-hours."]}}